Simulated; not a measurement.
{"formula": "La8RuPd2C", "space_group": "P2/m", "property": "electric field gradients and quadrupole couplings", "method": {"name": "r²SCAN", "program": "our DFT code", "known_error": "In our tests on 74 crystals, 83 quadrupole couplings of various elements lay typically 10% from the measured ones, and within 25% four times in five, though small ones can be far off."}, "notes": ["The gradients are for atoms at rest. Vzz is the tensor's principal value of largest size. A coupling is the size of eQVzz/h, for the isotope's tabulated quadrupole moment Q (Stone, IAEA, INDC(NDS)-0833, 2021). A site's number counts its element's sites in the structure's order.", "The gradient at Pd is what is left of large parts that cancel. In our repeats of gradients over 0.3 × 10²¹ V/m² that passed our other checks, our DFT code's and VASP's sizes differed by over a quarter at 3 of 36 sites of Pd and 12 of 55 of Pt."], "caution": "Some of these results are doubtful; see the notes after them.", "values": {"sites": {"La1": {"Vzz_1e21_V_per_m2": 3.1, "asymmetry": 0.46, "Vzz_axis": "at 60° to its shortest bond (to Ru)", "isotope": "139La", "quadrupole_coupling_size_MHz": 15.4, "highest_NQR_line_MHz": 3.24}, "La2": {"Vzz_1e21_V_per_m2": -18.1, "asymmetry": 0.06, "Vzz_axis": "towards a neighbouring C", "isotope": "139La", "quadrupole_coupling_size_MHz": 90.3, "highest_NQR_line_MHz": 19.3}, "La3": {"Vzz_1e21_V_per_m2": -17.0, "asymmetry": 0.35, "Vzz_axis": "towards a neighbouring C", "isotope": "139La", "quadrupole_coupling_size_MHz": 84.8, "highest_NQR_line_MHz": 18.0}, "Ru": {"Vzz_1e21_V_per_m2": 3.58, "asymmetry": 0.03, "isotope": "101Ru", "quadrupole_coupling_size_MHz": 39.8, "highest_NQR_line_MHz": 11.9}, "Pd": {"Vzz_1e21_V_per_m2": -8.8, "asymmetry": 0.52, "isotope": "105Pd", "quadrupole_coupling_size_MHz": 140, "highest_NQR_line_MHz": 40.2}, "C": {"Vzz_1e21_V_per_m2": 0.2, "asymmetry": 0.07}}}, "structure": {"cell": {"a": 6.789, "b": 8.294, "c": 6.823, "beta": 91.46}, "sites": [["La", "2m", 0.2616, 0, 0.3321], ["La", "2n", 0.2508, 0.5, 0.3008], ["La", "4o", 0.2083, 0.2654, 0.8416], ["Ru", "1a", 0, 0, 0], ["Pd", "2l", 0.5, 0.2582, 0.5], ["C", "1b", 0, 0.5, 0]], "relaxed_in": "r²SCAN", "starting_structure": "a calculated one from the Alexandria database"}, "ground_state": {"method": "r²SCAN", "program": "our DFT code", "energy_above_hull_meV_per_atom": 93, "magnetic_order": "none"}, "notes_on_the_results": {"notes": ["At Ru, Pd and C, a coarser mesh of k-points may change the gradient by up to a quarter, or by 0.04 × 10²¹ V/m² where it is small."]}, "run_times": {"this_property": ["Our DFT code, r²SCAN single point with electric field gradients, 2 runs (12 atoms): 11 s (240 k-points) and 88 s (490 k-points) on 16 vCPUs."]}}